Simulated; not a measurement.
{"formula": "BaBi4O6Cl2", "space_group": "I4/mmm", "property": "band gap", "method": {"name": "HSE06, without phonons or spin–orbit coupling, but for the values that name the coupling", "program": "dft"}, "notes": ["The change that spin–orbit coupling makes to the gap is from HSE06 made self-consistent with it.", "In our tests on 16 gaps under 4 eV, HSE06 with the coupling was 0.2 eV narrower than measured on average, and it can be 1 eV narrower in an ionic crystal.", "Coordinates of k are in the reciprocal axes of the conventional cell."], "caution": "The crystal's structure or ground state is in some doubt; see the notes after the results.", "values": {"band_gap_eV": 0.41, "gap_type": "indirect", "valence_top_at": "zone-boundary point k = (0.5, 0.5, 0)", "conduction_bottom_at": "Γ", "least_direct_gap_eV": 1.03, "least_direct_gap_at": "Γ", "band_gap_with_spin_orbit_eV": 0.31, "least_direct_gap_with_spin_orbit_eV": 0.86}, "structure": {"cell": {"a": 3.935, "c": 31.367}, "sites": [["Ba", "2a", 0, 0, 0], ["Bi", "4e", 0, 0, 0.2892], ["Bi", "4e", 0, 0, 0.4113], ["O", "4d", 0, 0.5, 0.25], ["O", "8g", 0, 0.5, 0.0588], ["Cl", "4e", 0, 0, 0.1674]], "relaxed_in": "r²SCAN+rVV10", "starting_structure": "a calculated one from the Materials Project"}, "ground_state": {"method": "r²SCAN+rVV10", "program": "dft", "energy_above_hull_meV_per_atom": 132, "band_gap_eV": 0.0, "band_gap_with_spin_orbit_eV": 0.0, "magnetic_order": "none"}, "notes_on_the_results": {"notes": ["The remaining notes are on the crystal's structure and ground state.", "The ground state's bands, in r²SCAN+rVV10, touch or overlap only slightly, and that functional can close a real gap.", "Spin–orbit coupling takes the ground state's density of states at the Fermi level from 0.08 to 0.10 per eV per atom."], "on_the_method": {"known_error": "In our tests on 27 semiconductors to which it gave under 1 eV, HSE06 missed the measured gap by 0.2 eV on average."}}, "run_times": {"this_property": ["HSE06 single point with band energies, 2 runs (13 atoms, bands at 4 k-points): 28 s (81 k-points) and 32 s (49 k-points) on 16 vCPUs (AMD EPYC).", "HSE06+SOC single point with band energies, 2 runs (13 atoms, 49 k-points): 78 s (bands at 1 k-point) and 87 s (bands at 3 k-points) on 32 vCPUs (AMD EPYC).", "Together these used 1.7 vCPU-hours."]}}